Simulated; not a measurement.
{"formula": "ZrAgInSn", "space_group": "Pmmm", "property": "Mössbauer parameters", "of": {"nucleus": "119Sn"}, "method": {"name": "r²SCAN", "program": "dft", "known_error": "In our tests its isomer shifts missed 27 measured ones by 0.12 mm/s on average, and its splittings were typically a quarter off, and too large for tin(II)."}, "notes": ["The parameters are for atoms at rest. Velocities are for the γ ray of 23.87 keV. The splitting has the sign of eQVzz, for the excited level's tabulated quadrupole moment Q of −132 mb (Stone, IAEA, INDC(NDS)-0833, 2021).", "The isomer shift is against CaSnO₃ or SnO₂, from the density at the nucleus by a straight line that is fitted to the measured shifts of 27 sites. How well it ranks similar crystals hasn't been tested.", "Spin–orbit coupling is left out, which can move the gradients at and beside In and Sn. In our tests it moved some heavy elements' by next to nothing, and Bi's in Bi₂Se₃ by over half."], "values": {"sites": {"Sn": {"isomer_shift_mm_per_s": 1.96, "quadrupole_splitting_mm_per_s": -1.85, "Vzz_1e21_V_per_m2": 22.0, "asymmetry": 0.28, "Vzz_axis": "along c"}}}, "structure": {"cell": {"a": 4.177, "b": 4.398, "c": 4.568}, "sites": [["Zr", "1a", 0, 0, 0], ["Ag", "1g", 0, 0.5, 0.5], ["In", "1d", 0.5, 0, 0.5], ["Sn", "1f", 0.5, 0.5, 0]], "relaxed_in": "r²SCAN", "starting_structure": "a calculated one from the Alexandria database"}, "ground_state": {"method": "r²SCAN", "program": "dft", "energy_above_hull_meV_per_atom": 52, "magnetic_order": "none"}, "notes_on_the_results": {"notes": ["By Löwdin's projections, Sn's valence shell holds 1.36 s and 2.86 p electrons, of which the p orbital along the axis of Vzz holds 0.81 electrons, and the two across it 1.02 each on average. These counts move charge from anions to cations, so they compare only between sites with like neighbours, and to about 0.03 electron. In our tests such counts followed large changes of a gradient, but not always those of about 10%. In a few test crystals an s electron was worth about +3.6 mm/s of shift, and a p electron −0.4."]}, "run_times": {"this_property": ["r²SCAN single point with electric field gradients, 2 runs (4 atoms): 14 s (4,732 k-points) and 31 s (11,628 k-points) on 16 vCPUs (AMD EPYC).", "r²SCAN single point (4 atoms, 2,420 k-points): 34 s on 4 vCPUs (AMD EPYC).", "Together these used 14 vCPU-minutes."]}}